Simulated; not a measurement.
{"formula": "NpAs2", "space_group": "P4/nmm", "property": "optical response and colour of a metal", "method": {"name": "r²SCAN", "program": "dft", "known_error": "In our tests on 21 metals, its reflectance near 633 nm missed the measured one by 4 percentage points in the median, but by 19 to 28 in copper, TiN and AuAl₂, and in an earlier test by 38 in VN."}, "notes": ["The spectrum is that of independent particles, without local fields or spin–orbit coupling. The free electrons' damping isn't calculated, but taken as 0.1 eV. The transitions between bands are smeared by 0.1 eV, and their lifetimes, which would smooth peaks and dips, are left out.", "A reflectance is a flat surface's at normal incidence, and the colour is that of its mirror reflection in daylight. They and ε are means over polarisations. The film is free-standing and has that mean ε, and the sunlight is AM1.5G. The sphere is far smaller than the wavelength, and a value for a range is a mean over photon energy.", "These are the figures of the magnetic order that is given, and can change much with that order. The plasma energy and colour can be far off if the moments are false. Correlation, which makes the electrons of a narrow f band heavier, is left out, so the real plasma energies are probably lower. r²SCAN misplaces the f levels of Np, so the transitions from or to them are unreliable.", "The lowest plasmon is taken as the first energy at which ε₁ rises through zero with an ε₂ under 2, or under 5 if that zero is sharp. The strongest peak of energy loss can lie far higher. Over 8 eV ε₁ often grazes zero, so the plasmon can be many eV wide, and another zero could have counted. Its energy hasn't been tested against measurement.", "The remaining notes are on the crystal's structure and ground state.", "A real form can lie above another if it is made at high pressure or temperature. DFT can also misrank two forms, as r²SCAN puts rutile above anatase, and hcp Co above bcc.", "A partly filled 5f shell has several states in r²SCAN, and a calculation can end in one that is up to 0.1 eV per atom above the lowest, with another gap and another ranking of the magnetic orders. In our tests, r²SCAN's volumes for metals with moments on uranium, plutonium or americium ran from 6% too small to 15% too large.", "The ground state's moments on neptunium are the spins alone, without the orbital moments that spin–orbit coupling brings. The real moments on neptunium, and their order, may be quite different, and in many such metals they vanish.", "DFT can miss strong correlation in the 5f bands of neptunium, so the real states at the Fermi level may be quite different.", "r²SCAN can give a metal moments that are too large, or that the real one lacks, and can choose the wrong order."], "structure": {"origin_choice": 2, "cell": {"a": 3.997, "c": 8.256}, "sites": [["Np", "2c", 0.25, 0.25, 0.2848], ["As", "2a", 0.75, 0.25, 0], ["As", "2c", 0.25, 0.25, 0.64]], "relaxed_in": "r²SCAN", "starting_structure": "a measured one from the Crystallography Open Database"}, "values": {"unscreened_plasma_energy_of_free_electrons_eV": 4.1, "least_unscreened_plasma_energy_over_polarisations_eV": 1.0, "polarisation_of_plasmon_and_onset": "across c", "lowest_plasmon_eV": 17.88, "interband_onset_eV": null, "reflectance_percent": {"450 nm": 43, "550 nm": 51, "633 nm": 49, "650 nm": 49}, "permittivity_at_633_nm": {"ε1": 2.6, "ε2": 17}, "interband_ε2": {"0.5 eV": 47, "0.75 eV": 30, "1 eV": 32, "1.25 eV": 28, "1.5 eV": 17, "2 eV": 17, "3 eV": 13, "5 eV": 9.4}, "colour_CIELAB": {"L*": 76, "a*": -3, "b*": 6, "C*": 6}, "sunlight_absorbed_by_an_opaque_piece_percent": 44, "daylight_through_a_10_nm_film_percent": 28, "width_of_hyperbolic_range_eV": 0.02, "absorption_of_a_small_sphere_in_water_um2_per_um3": {"400 to 700 nm": 16, "700 to 1350 nm": 5.7}, "mean_interband_ε2_from_800_to_2500_nm": 29}, "ground_state": {"method": "r²SCAN", "program": "dft", "energy_above_hull_meV_per_atom": 41, "magnetic_order": "antiferromagnetic"}, "notes_on_the_results": {"notes": ["The free electrons' plasma energy is 4.10 eV (5.0 across c and 1.0 along c). The plasmon is given for light polarised across c, where the crystal conducts best. That polarisation's ε₁ first rises through zero at 1.87 eV, but with an ε₂ of 15 that is too damped to count as a plasmon. The lowest zero that is sharp, or has little loss, is the plasmon at 17.88 eV.", "Up to 8 eV, the mean ε₂ of the transitions between bands has a local peak of 11 at 6.2 eV. For light polarised across c, the ε₂ of the transitions between bands is already over 1 at 0.3 eV, the lowest energy that is looked at, so no onset is given. A clear window, in which it stays under 1 just above the plasmon, is looked for only where the plasmon lies under 5 eV.", "The absorption of a small sphere of it in water has no strong, clear peak between 0.5 and 5 eV, but rises to 43 μm² per μm³ by 5 eV. The sphere's plasmon needs ε₁ near −3.5 and a small ε₂.", "From 0.64 eV to 1.86 eV, ε₁ is negative for one polarisation and positive for another, and that is the widest of several such stretches. But to count as hyperbolic it has to be larger in size than ε₂ in both, and no such range is 0.05 eV wide. Within that stretch it comes nearest at 1.40 eV, where ε is −17 + 20i across c and 16 + 20i along c.", "The remaining notes are on the crystal's structure and ground state.", "The crystal lies 41 meV per atom above another structure of this formula, one built by analogy with a form of NpSb₂, in space group P2_1.", "Spin–orbit coupling takes the ground state's density of states at the Fermi level from 0.39 to 0.54 per eV per atom."]}, "run_times": {"this_property": ["r²SCAN single point with independent-particle optics (12 atoms, 324 k-points, 123 empty bands, spin-polarised): 55 min on 16 vCPUs (AMD EPYC)."]}}